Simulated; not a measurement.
{"formula": "Ti2InB2", "space_group": "Cmmm", "property": "Bader charges", "method": {"name": "r²SCAN, with Bader's analysis of the density", "program": "our DFT code", "known_error": "In our tests on over 100 crystals, our DFT code's and VASP's mean charges of an element differed by 0.01 e in the median, and by about 0.3 e at most, in perchlorates, where our DFT code's match a calculation with all the electrons."}, "notes": ["A Bader charge is not an oxidation state: in a salt it's usually smaller, and in an alloy it also counts how the atoms share the space.", "Our own script averages the atoms' charges, and gives any maximum of the density on a bond between two like atoms of a non-metal or metalloid to those atoms.", "Electrons between the atoms, as in an electride, count as an atom's unless the density has a maximum there."], "values": {"mean_charges_e": {"Ti": 1.35, "In": -0.55, "B": -1.08}, "mean_basin_volumes_Å3": {"Ti": 9.9, "In": 22.6, "B": 10.3}}, "structure": {"cell": {"a": 3.055, "b": 12.658, "c": 3.268}, "sites": [["Ti", "4i", 0, 0.1544, 0], ["In", "2c", 0.5, 0, 0.5], ["B", "4j", 0, 0.2809, 0.5]], "relaxed_in": "r²SCAN", "starting_structure": "a calculated one from the Open Quantum Materials Database"}, "ground_state": {"method": "r²SCAN", "program": "our DFT code", "energy_above_hull_meV_per_atom": 102, "magnetic_order": "none"}, "notes_on_the_results": {"notes": ["The remaining notes are on the crystal's structure and ground state.", "The crystal lies 102 meV per atom above another structure of this formula, one from our own calculations in space group P-6m2."]}, "run_times": {"this_property": ["Our DFT code, r²SCAN single point with Bader charges (5 atoms, 1,440 k-points): 24 s on 4 vCPUs (Intel Xeon)."]}}